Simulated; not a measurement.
{"formula": "In4SnS4", "space_group": "Pa-3", "property": "pair of antisites", "of": {"defect": "In and Sn on each other's sites", "charge": 0}, "method": {"name": "r²SCAN+rVV10 supercell, relaxed in a fixed cell", "program": "dft", "known_error": "It wasn't checked against measurement; in our tests larger cells changed it by up to 0.52 eV, and may change it by more where the two atoms aren't neighbours or leave their sites."}, "notes": ["Two nearby atoms of unlike elements, from among In and Sn, were exchanged in a supercell of 72 atoms that repeats every 12.4 Å, and all atoms were relaxed in the fixed cell.", "Only the neutral defect was calculated, though in a crystal with a gap a charged one may cost less.", "An element's sites are numbered in the order in which the structure lists them.", "The values leave out spin–orbit coupling.", "The remaining notes are on the crystal's structure and ground state.", "The gap in r²SCAN+rVV10 is typically 20 to 30% too narrow, by our tests."], "structure": {"cell": {"a": 12.416}, "sites": [["In", "8c", 0.2287, 0.2287, 0.2287], ["In", "24d", 0.0267, 0.5676, 0.7304], ["Sn", "8c", 0.0995, 0.0995, 0.0995], ["S", "8c", 0.4248, 0.4248, 0.4248], ["S", "24d", 0.073, 0.741, 0.176]], "relaxed_in": "r²SCAN+rVV10", "starting_structure": "a calculated one from the Materials Project"}, "values": {"energy_to_exchange_two_nearby_atoms_eV": 0.64}, "ground_state": {"method": "r²SCAN+rVV10", "program": "dft", "energy_above_hull_meV_per_atom": 0, "magnetic_order": "none"}, "notes_on_the_results": {"notes": ["The cheapest pair is In2–Sn (2.79 Å), whose exchange takes 0.64 eV.", "The mean distance to the atoms that were nearest to each site goes from 2.59 to 2.60 Å with Sn on In2's site (1 In and 3 S, which end at 2.47 to 2.89 Å) and from 2.78 to 2.78 Å with In on Sn's site (3 In and 1 Sn).", "The crystal's gap in r²SCAN+rVV10 is 1.78 eV, and the swap leaves no level deep in it, and no free electrons or holes.", "A learned potential (PET-OMat) gave DFT its first guesses, and found no other low minimum by pushing the atoms around this pair, leaving aside any in which it goes back. Also relaxed: In1–Sn (2.78 Å), 0.05 eV higher."]}, "run_times": {"this_property": ["The learned potential PET-OMat, relaxations of a supercell with an antisite pair (72 atoms, 2 defect positions): 31 s on 16 vCPUs (AMD EPYC).", "r²SCAN+rVV10 relaxation in a fixed cell, 3 runs (72 atoms, 4 k-points): from 17 s (5 steps) to 29 s (4 steps) on 16 vCPUs (AMD EPYC), summing to 72 s.", "r²SCAN+rVV10 single point, 6 runs (72 atoms): from 26 s (4 k-points, spin-polarised) to 92 s (3×3×3 k-mesh) on 16 vCPUs (AMD EPYC), summing to 4.7 min.", "Together these used 1.7 vCPU-hours.", "Its runs, timed or not, include those on the perfect crystal."]}}